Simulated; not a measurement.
{"defect": "a vacancy of O", "passivant": "F", "place": "5.1 Å into the amorphous Al₂O₃ from interface 1, amorphous InGaZnO₄ under amorphous Al₂O₃", "stack": "amorphous Al₂O₃ on amorphous InGaZnO₄", "series": ["the passivants of one O vacancy (at O79, a vacancy of O) in a stack of amorphous Al₂O₃ on amorphous InGaZnO₄, by the passivant", "F at the O vacancy of amorphous Al₂O₃ in a stack of amorphous Al₂O₃ on amorphous InGaZnO₄, by its depth at interface 1, amorphous InGaZnO₄ under amorphous Al₂O₃", "F, at the vacancy that O79 leaves in a stack of amorphous Al₂O₃ on amorphous InGa₃Zn₂O₈, and in stacks made from the same glass, by the channel's share of In among In and Ga"], "model": "The clean cell has 270 atoms and is 11.0 × 11.0 Å in the plane. It repeats 14 Å of amorphous InGaZnO₄ and 11 Å of amorphous Al₂O₃, with no vacuum. The periodic stack has 14 Å of amorphous InGaZnO₄ and 11 Å of amorphous Al₂O₃, with two abrupt interfaces and no hydrogen. Both glasses were melted and quenched together, with walls to keep their cations from mixing, on the learned potential NEP89, and then annealed on the learned potential PET-MAD, while a restraint kept the layers from polarising along the normal. This one was chosen from 8 that r²SCAN relaxed, by their energies, gaps, built-in fields and odd coordinations. r²SCAN aged it by keeping whichever of 630 local disturbances lowered it, and relaxed its atoms and its period at a fixed area. The disorder of so small a cell leaves a built-in field of about 0.4 V/nm in the amorphous InGaZnO₄, in r²SCAN. It is one model of many possible local structures.", "method": "Plane-wave PAW DFT in our DFT code, with waves that fade out about a cutoff of 510 eV and end at 561, the one k-point (¼, ¼, ¼) and 0.01 eV of Gaussian smearing. The meta-GGA r²SCAN and the screened hybrid HSE06 each relaxed all the atoms, at a fixed lattice. The learned potential PET-MAD, which knows no charge, relaxed 54 starts of the bare defect and 44 with the passivant, and proposed their forms. Rough neutral single points, and then the relaxed states' orbitals, suggested which charges could be stable with the Fermi level between about 0.0 and 4.2 eV on HSE06's scale below. No charge past ±4 was tried, nor past ±2 in a cell that differs from the clean one only by an O atom or an added H. r²SCAN relaxed the likeliest forms, and any that were built by rule, with the charge +2, +1 or 0 when bare and +1 or 0 with the passivant. In each charge that the bare defect or the passivated one held, it also relaxed any new form among the lowest two that another learned potential found from those forms and 32 or more distortions. For the bare and the passivated defect that search had two rounds, whose starts and forms are counted together, repeats included. The second had more and other distortions, and handed up to twice as many forms to r²SCAN. HSE06 relaxed the lowest of them, and further starts. Each charge's lowest state was then solved again with a free spin and a search for lower electronic states. A charge counts only if it stays at the defect, and its periodic images are removed by this study's own solution of Komsa and Pasquarello's model for layered dielectrics. The single points are only of the charges that HSE06 holds. So small a cell can't show a shallow level. A layer's band edges are calculated apart, in the same functional on a k-mesh, and lined up by the potential at its inner atoms. They are the bulk material's, and lack a thin layer's confinement, though a monolayer's are those of the lone sheet. A crystal's have r²SCAN's shift from spin–orbit coupling, which nothing else has, and a glass's lie in the tails of its bands. No energy has vibrations or temperature.", "known_errors": "Against 10 measured activation energies of H₂'s reaction with dangling bonds and of the H's loss, with zero-point terms, HSE06 was 0.35 eV off on average (16% of their size). That missed our marks, but beat predicting no change between like cases. The others' mean misses were: HISS 0.36 eV (17%), r²SCAN 0.39 eV (18%). At the Si and Ge of a channel, its barriers counted from H₂ in the gas were on average 0.33 eV too low (21%), and its energies to free an H atom 0.48 eV too high (18%). Some of the measured barriers count from H₂ dissolved in the oxide, which could move that first error by 0.1 eV (6%) either way. Those are all in Si, SiGe, SiC or SiO₂, and no other material's, passivant's or step's energy was checked. r²SCAN's anharmonic X–H stretches were on average 2.6% from 12 measured ones, some of them on free surfaces. That failed our check, as it did no better between like cases than predicting no change. Against 10 measured levels of dangling bonds at Si and SiC under SiO₂, HSE06 was 0.58 eV off on average (28% of the gap). That failed our check, as it did no better between like cases than predicting no change. On Si its +1/0 levels were on average 0.31 eV too low (28%), and its 0/−1 levels 0.13 eV too high (12%). On SiC those of a C adatom over a second-layer C, which may not be the measured centre, were 2.01 eV too high (62%). Against 46 measured levels of main-group defects in bulk crystals, placed in the middle of such stacks' channels, HSE06 gave a value for 43, and was 0.13 eV off on average (7% of the gap). That missed our marks, but beat predicting no change between like cases. Against 24 measured levels of transition metals placed likewise, HSE06 was 0.18 eV off on average (13% of the gap). That passed our check. Against 9 measured levels in insulators, which are less surely assigned, HSE06 gave a value for 7, and was 0.54 eV off on average (8% of the insulator's calculated gap), mostly too low. That missed our marks, but beat predicting no change between like cases. Against 36 measured valence offsets at insulators, HSE06 was 0.73 eV off on average (36% of their size), mostly too low. That missed our marks, but beat predicting no change between like cases. HSE06's isotropic hyperfine couplings were a median of 22% from 9 measured ones. That missed our marks, but beat predicting no change between like cases. This stack's HSE06 barrier for holes from amorphous InGaZnO₄ into amorphous Al₂O₃, as a mean over its interfaces, is 1.21 eV (127%) under one laboratory's measurement, and has the opposite sign, so which side's band edge is the higher is probably wrong here. A 4×4 k-mesh moved r²SCAN's formation energies of seven defects by up to 0.03 eV (about 1%) in a stack on Si that is 12 Å wide, and a Si vacancy's by 0.18 eV (about 5%) in one of 11 Å. The search for forms had one round unless the method says two, and it can miss a lower one, above all in a glass. After one round, a harder search put some charge over 0.1 eV lower in r²SCAN in 18 of 70 random defects, by 0.55 eV on average (19% of those formation energies) and up to 1.3. After two, a third round did so in 8 of 50 others, by 0.47 eV on average (23% of those formation energies) and up to 1.0. A state with fewer than two unpaired electrons had our DFT code's light search for lower electronic states, and its standard one lowered none of 180 such states. In 139 defects, VASP's r²SCAN levels on the same structures differed by 0.02 eV on average (0.8% of the first layer's HSE06 gap). In 73 cases drawn at random, a wider search from another seed found a passivated form over 0.1 eV lower in r²SCAN for 21, by up to 3.44 eV (74% of its binding energy). In 69 cases, VASP's r²SCAN binding energy on the same structures differed by 0.03 eV on average (0.5%).", "notes": ["The lone interstitial: In HSE06's charge −1 it brings the new bonds In21–O72, In39–O117, Al150–F271, Al154–O199, Al162–O239 and Al183–F271.", "In HSE06 the valence band of amorphous Al₂O₃ reaches into the gap of amorphous InGaZnO₄, to 0.21 eV, so a level or a Fermi level under that lies in that band.", "Bare: In r²SCAN charge +2 lies 0.55 eV lower, by its relaxation alone, once the defect has moved to a site nearby, which isn't counted here.", "Bare: No vacancy was annealed. An ionic glass can close up around an ionised one, so charge +2 may reach lower forms, which would raise its levels. In two bulk cells of amorphous IGZO, anneals gained 0.5 to 0.9 eV, though much of that may have been the glass's own ageing.", "Bare: The defect may have further levels in its own layer's wider gap, since a charge whose orbital lies in the bands of amorphous InGaZnO₄ can't be kept on it here.", "Bare: At a level outside the gap of amorphous InGaZnO₄, one of the two charges would in time give its carrier to those bands. It stays at the defect here, since this thin cell's gap is wider or its own atoms hold it.", "With the passivant: Other charges were tried only in r²SCAN, which gave none that HSE06 took up. This cell can't show a shallow level.", "With the passivant: The defect may have further levels in its own layer's wider gap, since a charge whose orbital lies in the bands of amorphous InGaZnO₄ can't be kept on it here."], "conventions": "Edges, levels and orbitals count from each functional's own valence edge of amorphous InGaZnO₄, where that layer comes nearest to the bare defect, though a lone interstitial inside that layer counts from the edge at its own place. A built-in field makes that edge vary with depth, which moves any energy that changes the charge. A binding energy is what it takes to remove the passivant, and a reaction energy is negative where passivation gives energy off. An energy at an edge or at mid-gap has the Fermi level there in amorphous InGaZnO₄, and each defect in its lowest held charge. Atoms keep their numbers in the clean stack, added ones follow those, and z runs across the layers. Each near atom is at its periodic image nearest the defect, so a bond may cross the cell's edge. An IAO charge is an atom's charge in our DFT code's intrinsic atomic orbitals.", "band_edges_eV": {"HSE06": {"amorphous InGaZnO₄": {"valence": 0.0, "conduction": 2.62}, "amorphous Al₂O₃": {"valence": 0.21, "conduction": 5.65}}, "HISS": {"amorphous InGaZnO₄": {"valence": 0.0, "conduction": 3.55}, "amorphous Al₂O₃": {"valence": 0.14, "conduction": 6.64}}, "TASK": {"amorphous InGaZnO₄": {"valence": 0.0, "conduction": 2.47}, "amorphous Al₂O₃": {"valence": 0.1, "conduction": 6.22}}, "r²SCAN": {"amorphous InGaZnO₄": {"valence": 0.0, "conduction": 1.51}, "amorphous Al₂O₃": {"valence": 0.18, "conduction": 4.55}}}, "binding_energy_eV": {"against a free F atom": {"with both in charge +1": {"HSE06": 7.12, "HISS": 7.38, "r²SCAN": 7.37}, "at the valence edge": {"HSE06": 3.52, "HISS": 3.18, "r²SCAN": 4.73}, "at mid-gap": {"HSE06": 4.83, "HISS": 4.96, "r²SCAN": 5.48}, "at the conduction edge": {"HSE06": 6.14, "HISS": 6.74, "r²SCAN": 6.24}}, "against interstitial F, as found at one place 4.2 Å into the amorphous Al₂O₃": {"at the valence edge, where HSE06 gives that the charge −1": {"HSE06": 2.37, "r²SCAN": 2.35}, "at mid-gap, where HSE06 gives that the charge −1": {"HSE06": 2.37, "r²SCAN": 2.35}, "at the conduction edge, where HSE06 gives that the charge −1": {"HSE06": 2.37, "r²SCAN": 2.35}}}, "reaction_energy_at_mid-gap_eV": {"exchanging atoms with F₂ molecules": {"HSE06": -4.05, "HISS": -4.31, "r²SCAN": -4.63}, "from HF, giving off 1/2 H₂": {"HSE06": -1.15, "HISS": -1.27, "r²SCAN": -1.81}}, "effect on the gap of amorphous InGaZnO₄": {"bare, it has the charge +2 across the gap, as a fixed charge or an ionised donor; with the passivant, it has the charge +1 across the gap, as a fixed charge or an ionised donor": ["HSE06", "HISS", "r²SCAN"]}, "lowest_held_charges_as_the_Fermi_level_rises_through_that_gap": {"bare": {"HSE06": ["+2"], "HISS": ["+2"], "TASK": ["+2"], "r²SCAN": ["+2"]}, "passivated": {"HSE06": ["+1"], "HISS": ["+1"], "r²SCAN": ["+1"]}}, "charge_transition_levels_eV": {"bare": {"+2/+1, which are never the lowest together in HSE06": {"HSE06": 3.6, "HISS": 4.19, "TASK": 2.96, "r²SCAN": 2.64}, "+2/0": {"HSE06": 3.46, "HISS": 4.12, "TASK": 2.86, "r²SCAN": 2.57}, "+1/0, which are never the lowest together in HSE06": {"HSE06": 3.32, "HISS": 4.06, "TASK": 2.76, "r²SCAN": 2.5}}, "passivated": "No deep level was found."}, "agreement_of_the_functionals": {"spread_of_the_binding_energy_at_mid-gap": "0.65 eV, or 13% of HSE06's binding energy", "all_give_the_reaction_with_the_elements_one_sign": true, "all_give_one_effect_on_the_gap": true}, "bare_at_mid-gap_in_HSE06": [{"charge": "+2", "net_spin_moment_mu_B": 0, "atoms": [{"atom": "Al154", "bonds_angstrom": {"O205": 1.741, "O215": 1.756, "O210": 1.889, "O98": 1.889, "O62": 1.98}, "iao_charge": 1.31, "iao_charge_in_the_clean_stack": 1.32}, {"atom": "Al161", "bonds_angstrom": {"O255": 1.792, "O217": 1.797, "O244": 1.797, "O71": 1.817}, "bond_angles_degrees": [98.2, 99.2, 106.0, 109.8, 111.7, 131.7], "iao_charge": 1.38, "iao_charge_in_the_clean_stack": 1.35}, {"atom": "Al156", "bonds_angstrom": {"O239": 1.749, "O212": 1.773, "O228": 1.808, "O196": 1.842, "O210": 1.952}, "iao_charge": 1.31, "iao_charge_in_the_clean_stack": 1.3}, {"atom": "Al174", "bonds_angstrom": {"O196": 1.726, "O270": 1.748, "O217": 1.775, "O98": 1.826}, "bond_angles_degrees": [89.4, 103.0, 105.5, 110.1, 118.7, 122.8], "iao_charge": 1.35, "iao_charge_in_the_clean_stack": 1.33}, {"atom": "O82", "bonds_angstrom": {"Al172": 1.905, "Al153": 1.913, "Al171": 1.914, "Al176": 2.204}, "bond_angles_degrees": [86.1, 91.7, 92.4, 93.5, 94.0, 175.8], "iao_charge": -0.87, "iao_charge_in_the_clean_stack": -0.87}, {"atom": "Al149", "bonds_angstrom": {"O105": 1.727, "O204": 1.748, "O130": 1.759, "O134": 1.792}, "bond_angles_degrees": [92.0, 101.2, 105.1, 114.0, 117.3, 126.5], "iao_charge": 1.31, "iao_charge_in_the_clean_stack": 1.29}, {"atom": "O98", "bonds_angstrom": {"Al174": 1.826, "Al154": 1.889, "Al157": 1.971, "Al182": 2.191}, "bond_angles_degrees": [78.6, 84.0, 90.9, 109.4, 120.4, 147.7], "iao_charge": -0.88, "iao_charge_in_the_clean_stack": -0.89}, {"atom": "Al192", "bonds_angstrom": {"O226": 1.739, "O215": 1.83, "O62": 1.851, "O216": 1.877, "O260": 2.029}, "iao_charge": 1.27, "iao_charge_in_the_clean_stack": 1.28}], "distances_across_the_defect_angstrom": {"Al156–Al174": 3.1, "Al154–Al156": 3.18, "Al154–Al174": 3.22, "Al161–Al174": 3.31, "Al154–Al161": 4.21, "Al161–Al156": 4.27}, "new_bonds_angstrom": {"O62–Al154": 1.98, "O82–Al176": 2.2, "Al192–O216": 1.88}, "broken_bonds_angstrom": {"O82–Al149": 2.59, "O98–Al192": 2.67}, "largest_move_of_a_host_atom_angstrom": {"within 5 Å": 0.6, "beyond": 0.29}, "included_correction_for_periodic_images_eV": 0.24}], "passivated_in_HSE06": [{"charge": "+1", "net_spin_moment_mu_B": 0, "atoms": [{"atom": "F271", "bonds_angstrom": {"Al154": 1.786, "Al156": 2.018}, "bond_angles_degrees": [98.4], "iao_charge": -0.47}, {"atom": "O82", "bonds_angstrom": {"Al172": 1.888, "Al153": 1.952, "Al171": 1.972, "Al176": 2.141}, "bond_angles_degrees": [86.7, 91.1, 92.2, 94.1, 95.5, 176.5], "iao_charge": -0.87, "iao_charge_in_the_clean_stack": -0.87}, {"atom": "Al149", "bonds_angstrom": {"O105": 1.731, "O204": 1.754, "O130": 1.761, "O134": 1.786}, "bond_angles_degrees": [91.3, 99.7, 108.0, 115.4, 118.4, 122.5], "iao_charge": 1.31, "iao_charge_in_the_clean_stack": 1.29}], "new_bonds_angstrom": {"O82–Al176": 2.14, "Al154–F271": 1.79, "Al156–F271": 2.02}, "broken_bonds_angstrom": {"O82–Al149": 2.62}, "largest_move_of_a_host_atom_angstrom": {"within 5 Å": 0.31, "beyond": 0.17}, "included_correction_for_periodic_images_eV": 0.07, "near_atoms_angstrom": {"F271": [0.0, 0.0, 0.0], "Al154": [-0.26, -0.13, -1.76], "Al156": [1.95, 0.53, -0.02], "Al174": [-0.4, 2.42, -0.06], "Al161": [-1.67, 0.13, 1.81], "O210": [1.4, 0.66, -2.0], "O196": [1.31, 2.26, 0.13], "O217": [-1.6, 1.79, 1.09], "O71": [-1.66, -1.62, 1.28], "O205": [0.51, -1.67, -2.06], "O98": [-0.93, 1.85, -1.76], "O212": [2.11, 0.21, 1.73], "O228": [2.71, -1.01, -0.69], "O215": [-1.86, -0.39, -2.42], "O244": [-0.47, 0.37, 3.14], "Al165": [1.23, -0.27, 3.2], "Al171": [2.3, -0.91, -2.56], "Al176": [4.56, -0.18, -0.71], "O134": [1.91, -0.6, -4.37], "O82": [4.13, -0.22, -2.8], "Al153": [-5.11, 0.57, -3.07], "Al172": [4.82, -1.96, -3.1], "Al149": [3.42, -0.5, -5.32], "O204": [4.44, -1.85, -4.86], "O105": [4.05, 1.1, -5.55], "O130": [3.34, -0.76, -7.05]}}], "higher_forms_with_the_passivant": {"charge +1": {"HSE06": [{"eV_higher": 0.13, "net_spin_moment_mu_B": 0, "new_bonds_angstrom": {"O82–Al176": 2.08, "O139–Al141": 1.97, "Al154–F271": 1.79, "Al156–F271": 1.97, "Al174–O236": 1.87}, "broken_bonds_angstrom": {"O82–Al149": 2.66, "O98–Al174": 2.92, "O139–Al142": 2.67, "Al150–O236": 2.55}}], "r²SCAN": [{"eV_higher": 0.12, "net_spin_moment_mu_B": 0, "new_bonds_angstrom": {"O82–Al176": 2.1, "O139–Al141": 1.98, "Al154–F271": 1.79, "Al156–F271": 1.97, "Al174–O236": 1.87}, "broken_bonds_angstrom": {"O82–Al149": 2.64, "O98–Al174": 2.94, "O139–Al142": 2.65, "Al150–O236": 2.58}}]}}, "charges_tried_and_not_held_with_the_passivant": {"r²SCAN": {"0": "an electron lay in the stack's own empty states, wholly or in part"}}, "run_times": ["r²SCAN relaxation in our DFT code, 39 runs (269 to 271 atoms): 71 to 636 s each on 16 vCPUs (AMD EPYC, Intel Xeon).", "search of the defect's forms with the learned potential PET-MAD, 6 runs (269 to 271 atoms): 228 to 638 s each on 16 vCPUs (AMD EPYC, Intel Xeon).", "r²SCAN single point with a search for lower states in our DFT code, 6 runs (269 to 271 atoms): 120 to 349 s each on 16 vCPUs (AMD EPYC, Intel Xeon).", "r²SCAN rough single points on the proposed forms in our DFT code, 13 runs (269 to 271 atoms): 35 to 197 s each on 16 vCPUs (AMD EPYC, Intel Xeon).", "relaxations with a learned potential, and not DFT, 10 runs (269 to 271 atoms): 8 to 15 s each on one shared H100.", "HSE06 relaxation in our DFT code, 5 runs (269 to 270 atoms): 17 to 21 s each on one H200.", "HSE06 single point with a search for lower states in our DFT code, 5 runs (269 to 270 atoms): 35 to 46 s each on one H200.", "HSE06 relaxation in our DFT code (269 atoms): 26 s on one H100.", "HISS single point with a search for lower states in our DFT code, 3 runs (269 to 270 atoms): 55 to 86 s each on one H200.", "HISS single point with a search for lower states in our DFT code, 2 runs (269 to 270 atoms): 52 to 63 s each on one H100.", "TASK single point with a search for lower states in our DFT code, 4 runs (269 to 270 atoms): 129 to 386 s each on 16 vCPUs (AMD EPYC, Intel Xeon).", "HSE06 relaxation in our DFT code (271 atoms): 332 s on 16 vCPUs (AMD EPYC).", "HSE06 single point with a search for lower states in our DFT code (271 atoms): 622 s on 32 vCPUs (AMD EPYC)."]}